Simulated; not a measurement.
{"formula": "Y3ScO", "space_group": "Pm-3m", "property": "core-level shift in X-ray photoemission", "of": {"line": "Sc 2p", "reference": "scandium, in space group 194"}, "method": {"name": "r²SCAN without spin–orbit coupling, with a core electron lifted to the Fermi level on one atom in a supercell of 40 atoms, and the valence electrons relaxed (ΔSCF). Our own script subtracts the reference crystal's result", "program": "VASP 6.6.1", "known_error": "Our only tests on magnets were ten lines of Fe, Co, Ni, NiO, Co₃Sn₂S₂, CuBi₂O₄ and VN (to which r²SCAN gives moments), of which divalent Cu's lay 1.5 eV below the measured one, and the others from 0.7 below to 0.4 above, while in ionic oxides without moments most lines were about 1 eV too high."}, "notes": ["A positive shift is a higher binding energy than the reference's. The initial-state part is from the level's depth in the ground state, and the screening part is positive where the hole is screened less well than in the reference. Satellites, vibrations and surfaces are left out.", "The level's depth is from the crystal's own cell, and the screening part from two runs of the supercell with the same settings, with the hole and without. There the hole's atom is a species of its own, and the others may have softer PAW files.", "The reference was calculated at its measured structure.", "The remaining notes are on the crystal's structure and ground state.", "r²SCAN can give a metal moments that are too large, or that the real one lacks, and can choose the wrong order."], "caution": "Some of these results are doubtful; see the notes after them.", "structure": {"cell": {"a": 4.896}, "sites": [["Y", "3c", 0, 0.5, 0.5], ["Sc", "1a", 0, 0, 0], ["O", "1b", 0.5, 0.5, 0.5]], "relaxed_in": "r²SCAN", "starting_structure": "a calculated one from the Alexandria database"}, "values": {"binding_energy_shift_eV": null, "counted_from": "the Fermi level", "reference_counted_from": "the Fermi level"}, "ground_state": {"method": "r²SCAN", "program": "our DFT code", "energy_above_hull_meV_per_atom": 97, "magnetic_order": "antiferromagnetic"}, "notes_on_the_results": {"notes": ["Without any hole, VASP's electrons ended with other moments, and so not in the crystal's own state. These numbers are that other state's, and aren't counted as this crystal's values.", "These are the figures that aren't counted. Sc: 398.25 eV, which is 0.05 lower than in scandium: +0.23 from the level's depth in the ground state, and −0.28 from the screening of the hole.", "The spins were started in the crystal's antiferromagnetic order. The reference, scandium, is calculated with no moments allowed, so any shift includes what the moments themselves do. The calculated moment on Sc, if it is real, would split the line into a multiplet. That is left out, since the level is averaged over both spins, so a spectrum's tallest peak may lie elsewhere. The hole changes its atom's valence moment from 0.8 to 2.1 μB. A real line then has satellites, and this is the energy of its best screened part.", "The remaining notes are on the crystal's structure and ground state.", "In its magnetic order, a distortion strains the crystal by up to 1.4%, which is averaged out in the structure that is given."]}, "run_times": {"this_property": ["VASP, r²SCAN ground state with its core levels, 2 runs: 26 s (2 atoms, 5,200 k-points) and 12 min (10 atoms, 384 k-points, spin-polarised) on 16 vCPUs (AMD EPYC).", "VASP, r²SCAN ΔSCF core-level binding energy from a ground state and a core-hole run, 2 runs: 11 min (36 atoms, 48 k-points) and 81 min (40 atoms, 32 k-points, spin-polarised) on 16 vCPUs.", "Together these used 28 vCPU-hours.", "Its runs, timed or not, include those on its reference."]}}